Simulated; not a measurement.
{"step": "Ta(HN(CH3)2)(N(CH3)2)3(NH)* → Ta(N(CH3)2)3(NH)* + HN(CH3)2*", "face": "ε-TaN(10-11)", "about": "Part of a network of reactions for the thermal atomic layer deposition of TaN on itself. The slab was cut from the crystal at rev-vdW-DF2's lattice (a = 5.210, c = 2.913 Å), and is 9.2 Å thick, with its lowest 58% of atoms held and N outermost. In rev-vdW-DF2 it had the lowest surface energy of 12 endings with the film's own formula, of 4 low-index faces that aren't polar, each in its smallest cell. In rev-vdW-DF2's tests of this slab with Cl, CO and an adatom, a finer k-mesh than the energies' moved an energy of adsorption by up to 0.02 eV (0.7%), a wider cell (where the site was the same) by 0.006 eV (0.3%), and more held layers by 0.03 eV (1.1%), where the percentages are of those energies' mean size. Vibrations are taken on a rigid slab, so by the reduced mass the stretch of a bond to one of its N, other than H's, can be a quarter or more too low. The film is taken to be this form of the crystal, though it may grow in another, or be amorphous.", "method": "Plane-wave PAW DFT in our DFT code. rev-vdW-DF2 made the structures and vibrations, from starts that learned potentials proposed, and r²SCAN+rVV10, optB88-vdW and RPBE are single points on those structures. optB88-vdW is close kin to rev-vdW-DF2, so their agreement shows little, and RPBE has no dispersion, so it binds large fragments too weakly. A star marks what is adsorbed. Each fragment is alone in its cell on a clean face, where a film that grows is crowded and rough. Energies are electronic, with no zero-point energy unless they say so. The slab is Ta84N84, with its lowest 98 atoms held, in a cell of 1.96 nm² by 27.5 Å, with a dipole correction. Its k-mesh is 2×2 shifted for structures and 2×2 shifted for energies, which are extrapolated from a Gaussian smearing of 0.2 eV. Each energy had a search for lower electronic states. rev-vdW-DF2's also tested for a magnet, and the other methods have spin only where it found one. Wavenumbers are with the slab held still, so by the reduced mass the stretch of a bond to one of its atoms is too low, by up to about half where that atom is much the lighter. Reactants and products are each at their lowest found, and apart, from runs that aren't among those timed here. Atoms count as bonded within 1.22 times the sum of their covalent radii plus 0.1 Å, and hollows of different stacking aren't told apart.", "search": "The learned potential PET-MAD began 18 scans and 40 guesses with the bonds half made, and refined the lowest, which it also tried at 24 other places. Another learned potential climbed from 32 copies of the lowest tops. DFT tried 4 of the lowest paths, and a lower one may exist. Moves between sites and conformers are taken to be faster than the step. One calculator jumped between all these structures, which is the likely cause of any warning on its trajectory's energy.", "known_errors": ["Against 15 barriers of small molecules on Ru, Rh, Ir and NiAl, derived from measurements (three are those of functionals that match molecular beams, one of them RPBE), the mean absolute error was 0.41 eV (46% of the mean size) in rev-vdW-DF2, 0.50 (55%) in r²SCAN+rVV10, 0.35 (39%) in optB88-vdW and 0.16 (18%) in RPBE. On average rev-vdW-DF2 put the 7 from the gas 0.56 eV (77%) too low, the 5 splittings on the surface 0.29 eV (31%) too low and the 3 recombinations 0.28 eV (22%) too high. In rev-vdW-DF2, 29 differences between them of over 0.2 eV (0.87 on average) were 58% off, and 86% had the right sign. So rev-vdW-DF2 missed our pass mark (0.2 eV and 25%, with differences under 50% off and 85% right in sign). RPBE met it. Trends between faces are barely tested. No measured case had a halogen, a precursor or a large ligand, or was on Mo or a silicide.", "In all 26 whole reactions that were checked against tabulated enthalpies (of metal halides, carbonyls and RuO₄), all four methods put the way from the gaseous precursor to the film too far uphill, by a mean 1.6 to 1.9 eV a molecule (47% to 57% of the mean size). Their spread doesn't show this error, and how it's shared among the steps is unknown.", "A random 162 steps were searched again on PET-MAD alone, about three times as hard and from another seed. In rev-vdW-DF2 its top was over 0.1 eV lower (about 14% of a typical barrier) in 24, and that much higher in 11. Only 10 of the lower ones were converged saddles that lead to the products, and those were at most 0.5 eV lower.", "As a test of the program alone, VASP made r²SCAN+rVV10 single points on the same structures for 1099 steps of smaller fragments without spin. Its barriers differed from our DFT code's by a mean 0.004 eV (0.6% of their mean size), and by at most 0.03."], "outcome": "The top is a saddle that was converged on DFT's forces, with a negative curvature along its mode. DFT relaxations from its two sides gave the structures before and after it. Those could stop at 0.05 eV/Å, so either may be a shelf and no true minimum.", "top_above_the_reactants_eV": {"rev-vdW-DF2": 0.35, "r²SCAN+rVV10": 0.37, "optB88-vdW": 0.35, "RPBE": 0.22, "range": "0.15 eV, 47% of their mean size (0.02 eV without RPBE)"}, "reaction_energy_eV": {"rev-vdW-DF2": -2.26, "r²SCAN+rVV10": -2.34, "optB88-vdW": -2.27, "RPBE": -2.61, "range": "0.35 eV, 15% of their mean size (0.08 eV without RPBE)", "signs": "agree"}, "rates": {"about": "By transition-state theory, at kT/h over the highest in free energy of the top and the two sides, with no tunnelling, diffusion or count of equivalent paths. Where two fragments meet, a constant is per site, and is to be multiplied by both coverages. The adsorbate's atoms vibrate harmonically on a rigid slab, with imaginary modes and those under 50 cm⁻¹ raised to that, which understates the entropy of what is loosely bound.", "°C": [200, 300, 400], "forward": {"rev-vdW-DF2_zero_point_change_to_the_top_eV": -0.04, "rev-vdW-DF2_prefactor_over_the_top_at_300_°C_per_s": "6.1e+12", "log10_rate_constant_per_s": {"rev-vdW-DF2": [9.4, 10.0, 10.5], "r²SCAN+rVV10": [9.2, 9.9, 10.3], "optB88-vdW": [9.5, 10.1, 10.5], "RPBE": [10.8, 11.2, 11.4], "range": [1.6, 1.3, 1.1], "range_without_RPBE": [0.3, 0.2, 0.2]}}, "backward": {"rev-vdW-DF2_zero_point_change_to_the_top_eV": -0.01, "rev-vdW-DF2_prefactor_over_the_top_at_300_°C_per_s": "7.1e+11", "log10_rate_constant_per_s": {"rev-vdW-DF2": [-15.8, -11.0, -7.6], "r²SCAN+rVV10": [-16.9, -11.9, -8.4], "optB88-vdW": [-15.9, -11.0, -7.6], "RPBE": [-18.1, -12.9, -9.2], "range": [2.3, 1.9, 1.6], "range_without_RPBE": [1.1, 0.9, 0.8]}}}, "in_rev-vdW-DF2": {"apart": {"Ta(HN(CH3)2)(N(CH3)2)3(NH)*": "Ta to 1 N and 2 Ta; N to 1 Ta; N to 2 Ta", "Ta(N(CH3)2)3(NH)*": "Ta to 1 N and 4 Ta; N to 1 Ta; N to 2 Ta", "HN(CH3)2*": "N to 1 Ta"}, "along_the_path": {"before": {"eV_against_the_top_on_the_structures_mesh": -0.05, "parting_Ta1–N6_Å": 2.51, "bonded": "Ta to 1 N and 2 Ta; N to 1 Ta; N to 2 Ta"}, "top": {"eV_against_the_top_on_the_structures_mesh": 0.0, "parting_Ta1–N6_Å": 3.01, "bonded": "Ta to 1 N and 2 Ta; N to 1 Ta; N to 2 Ta"}, "after": {"eV_against_the_top_on_the_structures_mesh": -0.55, "parting_Ta1–N6_Å": 4.84, "bonded": "Ta to 1 N and 2 Ta; N to 1 Ta (×2); N to 2 Ta"}}, "at_the_top": {"bonds_to_the_slab_Å": {"Ta1–N(s)": [2.09], "Ta1–Ta(s)": [3.02, 3.15], "N16–Ta(s)": [2.25], "N39–Ta(s)": [2.12, 2.22]}, "own_bonds_Å": {"C2–N6": 1.47, "N6–C8": 1.46, "Ta1–N16": 2.15, "C12–N16": 1.49, "N16–C17": 1.48, "Ta1–N25": 2.04, "C21–N25": 1.46, "N25–C26": 1.45, "Ta1–N34": 2.05, "C30–N34": 1.45, "N34–C35": 1.46, "Ta1–N39": 2.18}, "bader_charge_e": -0.37, "bader_charges_e": {"Ta1": 2.33, "C2": 0.32, "N6": -0.98, "C8": 0.26, "C12": 0.29, "N16": -1.19, "C17": 0.3, "C21": 0.32, "N25": -1.13, "C26": 0.35, "C30": 0.34, "N34": -1.1, "C35": 0.33, "N39": -1.46}, "work_function_eV": {"clean": 4.27, "with_it": 3.39}, "d_band_centre_of_the_bonded_atoms_when_clean_eV": 0.88, "largest_move_of_a_slab_atom_Å": 0.17, "wavenumbers_cm-1": "53i 58 60 67 75 80 96 111 117 128 132 146 159 171 181 186 205 221 222 243 245 256 261 281 285 291 305 312 324 345 347 371 372 383 400 419 446 458 504 526 527 577 775 837 889 893 923 936 951 976 1003 1022 1033 1049 1054 1063 1072 1082 1091 1107 1112 1117 1123 1127 1157 1190 1204 1218 1223 1345 1369 1378 1383 1396 1403 1406 1408 1410 1415 1416 1420 1425 1428 1431 1433 1436 1441 1444 1447 1454 1457 1459 1463 1482 2691 2834 2851 2860 2861 2869 2875 2881 2892 2896 2899 2901 2904 2908 2948 2964 2977 2981 2984 3001 3021 3041 3045 3053 3259 3282", "structure_Å": "Ta1 0.00 0.00 1.81; C2 -0.09 3.85 3.01; H3 -1.17 3.66 2.90; H4 0.18 3.73 4.07; H5 0.10 4.91 2.72; N6 0.68 2.91 2.19; H7 0.40 3.02 1.21; C8 2.10 3.24 2.21; H9 2.65 2.61 1.46; H10 2.57 2.95 3.16; H11 2.30 4.32 2.06; C12 1.11 -2.88 2.43; H13 0.96 -2.77 3.52; H14 1.04 -3.95 2.17; H15 2.11 -2.52 2.15; N16 0.05 -2.14 1.68; C17 -1.23 -2.78 2.05; H18 -1.36 -2.74 3.15; H19 -2.08 -2.27 1.59; H20 -1.25 -3.83 1.71; C21 -2.63 0.05 3.24; H22 -2.84 -0.50 2.32; H23 -3.21 1.00 3.19; H24 -3.03 -0.54 4.09; N25 -1.21 0.34 3.42; C26 -1.02 1.11 4.63; H27 -1.24 0.50 5.54; H28 0.00 1.49 4.71; H29 -1.71 1.97 4.66; C30 3.11 0.08 2.51; H31 3.69 0.67 3.24; H32 3.60 -0.91 2.41; H33 3.21 0.60 1.54; N34 1.72 -0.04 2.92; C35 1.71 -0.37 4.34; H36 0.72 -0.68 4.69; H37 2.06 0.48 4.96; H38 2.41 -1.20 4.54; N39 -1.39 1.25 0.68; H40 -1.25 2.12 1.21; Ta(s) -0.25 0.92 -1.20; Ta(s) 0.62 -1.86 -0.48; N(s) 1.25 0.10 0.14; Ta(s) -3.01 1.92 -0.51"}}, "notes": ["Whatever has over nine atoms other than H is in a wider cell than the rest. Each energy is taken against its own cell's clean slab."], "run_times": ["a search for a fragment's poses with the learned potential PET-MAD (208 atoms): 2,698 s on 16 vCPUs (AMD EPYC).", "a search for a step's saddles with the learned potential PET-MAD (208 atoms): 2,886 s on 16 vCPUs (AMD EPYC).", "rev-vdW-DF2 search for a saddle and its ends in our DFT code, with the learned potential PET-MAD choosing the steps, 2 runs (208 atoms): 3,731 to 18,106 s each on 16 vCPUs (AMD EPYC, Intel Xeon).", "rev-vdW-DF2 relaxation of a slab in our DFT code (168 atoms): 202 s on 16 vCPUs (Intel Xeon).", "a run of our DFT code that needed more memory, 2 runs (168 to 208 atoms): 312 to 589 s each on 16 vCPUs (AMD EPYC, Intel Xeon).", "rev-vdW-DF2 single point on a slab in our DFT code, with a search for lower electronic states, 2 runs (168 to 208 atoms): 862 to 890 s each on 32 vCPUs (AMD EPYC, Intel Xeon).", "r²SCAN+rVV10 single point on a slab in our DFT code, with a search for lower electronic states, 2 runs (168 to 208 atoms): 1,000 to 1,291 s each on 16 vCPUs (Intel Xeon).", "optB88-vdW single point on a slab in our DFT code, with a search for lower electronic states, 2 runs (168 to 208 atoms): 395 to 496 s each on 16 vCPUs (Intel Xeon).", "RPBE single point on a slab in our DFT code, with a search for lower electronic states, 2 runs (168 to 208 atoms): 197 to 431 s each on 16 vCPUs (Intel Xeon).", "rev-vdW-DF2 single point on a slab in our DFT code, with a search for lower electronic states (168 atoms): 192 s on 16 vCPUs (AMD EPYC).", "searches for saddles and their ends with a learned potential, and not DFT (208 atoms): 37 s on one shared H100.", "rev-vdW-DF2 force constants of an adsorbate by finite differences in our DFT code, 7 runs (208 atoms): 3,485 to 8,653 s each on 16 vCPUs (AMD EPYC, Intel Xeon)."]}